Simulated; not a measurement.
{"material": "amorphous Ho₀.₉Zr₀.₁O₁.₁₃N₀.₂₈ on GaN", "family": "amorphous insulators on GaN and silicon carbide", "design": {"channel": "GaN", "host": "Ho", "guest": "Zr", "share": 0.1, "nitrogen": 0.2}, "what": "one periodic stack of amorphous Ho₀.₉Zr₀.₁O₁.₁₃N₀.₂₈ and GaN(0001), with two interfaces", "formula": "Ga120Ho40Zr4H18N134O56", "method": "Quenched from the melt with the learned potential PET-MAD, and partly relaxed in r²SCAN (our DFT code) with the channel's inner planes held. The barriers use this stack's line-up, HSE06 edges for the channel, and dielectric-dependent PBE0 edges for the vibrating glass. The channel is two mirrored halves, whose backs are capped with hydrogen and face each other across a gap.", "check_against_measurements": {"summary": "Barriers for holes were compared with 18 photoemission values from three groups, mostly of simple oxides on GaN. A change of insulator within one group's values was 0.63 eV off, against 1.03 eV for predicting no change, but among the metal oxides alone it was hardly better than predicting no change. Barriers for electrons failed the same check (1.6 eV off, no better than no change), and oxynitrides, the interface's own dipole and the other properties are unchecked.", "properties": {"barrier for holes": {"bar": "missed, with an error in a change of 0.63 eV, where 0.5 was allowed and predicting no change gives 1.03", "least_change_taken_as_resolved": "0.65 eV"}}, "failed": {"barrier for electrons": "an error in a change of 1.63 eV, against a bar of 0.50 and 1.60 for predicting no change"}}, "known_limit": "Against 12 measured cases on GaN and SiC, ten of this method's conduction edges were within about 0.8 eV, as often high as low. MgO's was about 3 eV too low, and that of an oxide of Al and Ti 1.5 eV too high. So a change in the barrier for electrons between insulators was no better than predicting none. Where our DFT code holds a lanthanide's 4f shell in the core, it uses pslibrary's PAW files with an added f projector. That projector was set by agreement with VASP, so a repeat in VASP isn't wholly independent.", "caveats": ["The learned potential treated Ho as Y. DFT has Ho with its 4f shell in the core, so the edges leave out any 4f levels.", "By our own rule, a cell is partly crystallised if its cations' strongest Bragg peak is over half a perfect crystal's. Glassy ones have 0.15 to 0.4 of it, and some lie between.", "The hybrid's gaps of these glasses can miss those of real films by about 2 eV either way. Silica's is 9.9 eV against a measured 8.9 (Afanas'ev and Stesmans, 2000), and MgO's barriers on GaN are 2.3 eV for holes and 0.1 for electrons, against a measured 1.2 and 2.8 (Supardan and colleagues, 2019)."], "quench_ps": 13.8, "partly_crystallised": false, "strongest_bragg_peak_of_the_cations": 0.323, "barriers_ev": {"electrons": 0.865, "holes": 0.012}, "r2scan_gap_at_one_k_point_ev": 1.71, "largest_force_left_ev_angstrom": 0.167, "structure_from_learned_potential": {"lattice_angstrom": [[9.567, 5.524, 0.0], [-9.567, 5.524, 0.0], [0.0, 0.0, 47.797]], "sites_fractional": [["Ga", 0.0015, 0.507, 0.5891], ["Ga", 0.174, 0.8481, 0.5893], ["Ga", 0.9988, 0.0054, 0.5849], ["Ga", 0.1669, 0.337, 0.5891], ["Ga", 0.3332, 0.6683, 0.5875], ["Ga", 0.3307, 0.1697, 0.5763], ["Ga", 0.4964, 0.5004, 0.59], ["Ga", 0.6632, 0.8306, 0.5848], ["Ga", 0.5054, 0.9996, 0.5861], ["Ga", 0.6644, 0.3314, 0.5871], ["Ga", 0.8305, 0.6681, 0.5862], ["Ga", 0.8342, 0.1679, 0.5901], ["N", 0.1669, 0.6747, 0.5748], ["N", 0.34, 0.0056, 0.5721], ["N", 0.1652, 0.1728, 0.572], ["N", 0.3313, 0.5003, 0.5741], ["N", 0.4967, 0.8321, 0.5725], ["N", 0.5003, 0.3372, 0.5731], ["N", 0.663, 0.6632, 0.5729], ["N", 0.8302, 0.0022, 0.5733], ["N", 0.671, 0.1687, 0.5737], ["N", 0.8319, 0.5004, 0.5744], ["N", 0.0008, 0.8365, 0.574], ["N", 0.9993, 0.3368, 0.5757], ["Ga", 0.1666, 0.6674, 0.5337], ["Ga", 0.3339, 0.9975, 0.5313], ["Ga", 0.1639, 0.168, 0.531], ["Ga", 0.3333, 0.4999, 0.5334], ["Ga", 0.499, 0.8324, 0.5322], ["Ga", 0.5034, 0.3374, 0.5318], ["Ga", 0.666, 0.6658, 0.5326], ["Ga", 0.8322, 0.0008, 0.5326], ["Ga", 0.6681, 0.167, 0.533], ["Ga", 0.834, 0.5002, 0.5332], ["Ga", 0.0004, 0.8331, 0.533], ["Ga", 0.9995, 0.3338, 0.534], ["N", 0.0, 0.5, 0.5193], ["N", 0.1667, 0.8333, 0.5193], ["N", 0.0, 0.0, 0.5193], ["N", 0.1667, 0.3333, 0.5193], ["N", 0.3333, 0.6667, 0.5193], ["N", 0.3333, 0.1667, 0.5193], ["N", 0.5, 0.5, 0.5193], ["N", 0.6667, 0.8333, 0.5193], ["N", 0.5, 0.0, 0.5193], ["N", 0.6667, 0.3333, 0.5193], ["N", 0.8333, 0.6667, 0.5193], ["N", 0.8333, 0.1667, 0.5193], ["Ga", 0.0, 0.5, 0.4783], ["Ga", 0.1667, 0.8333, 0.4783], ["Ga", 0.0, 0.0, 0.4783], ["Ga", 0.1667, 0.3333, 0.4783], ["Ga", 0.3333, 0.6667, 0.4783], ["Ga", 0.3333, 0.1667, 0.4783], ["Ga", 0.5, 0.5, 0.4783], ["Ga", 0.6667, 0.8333, 0.4783], ["Ga", 0.5, 0.0, 0.4783], ["Ga", 0.6667, 0.3333, 0.4783], ["Ga", 0.8333, 0.6667, 0.4783], ["Ga", 0.8333, 0.1667, 0.4783], ["N", 0.1667, 0.6667, 0.4649], ["N", 0.3333, 1.0, 0.4649], ["N", 0.1667, 0.1667, 0.4649], ["N", 0.3333, 0.5, 0.4649], ["N", 0.5, 0.8333, 0.4649], ["N", 0.5, 0.3333, 0.4649], ["N", 0.6667, 0.6667, 0.4649], ["N", 0.8333, 1.0, 0.4649], ["N", 0.6667, 0.1667, 0.4649], ["N", 0.8333, 0.5, 0.4649], ["N", 0.0, 0.8333, 0.4649], ["N", 1.0, 0.3333, 0.4649], ["Ga", 0.1667, 0.6667, 0.424], ["Ga", 0.3333, 1.0, 0.424], ["Ga", 0.1667, 0.1667, 0.424], ["Ga", 0.3333, 0.5, 0.424], ["Ga", 0.5, 0.8333, 0.424], ["Ga", 0.5, 0.3333, 0.424], ["Ga", 0.6667, 0.6667, 0.424], ["Ga", 0.8333, 1.0, 0.424], ["Ga", 0.6667, 0.1667, 0.424], ["Ga", 0.8333, 0.5, 0.424], ["Ga", 0.0, 0.8333, 0.424], ["Ga", 1.0, 0.3333, 0.424], ["N", 0.0, 0.5, 0.4106], ["N", 0.1667, 0.8333, 0.4106], ["N", 0.0, 0.0, 0.4106], ["N", 0.1667, 0.3333, 0.4106], ["N", 0.3333, 0.6667, 0.4106], ["N", 0.3333, 0.1667, 0.4106], ["N", 0.5, 0.5, 0.4106], ["N", 0.6667, 0.8333, 0.4106], ["N", 0.5, 0.0, 0.4106], ["N", 0.6667, 0.3333, 0.4106], ["N", 0.8333, 0.6667, 0.4106], ["N", 0.8333, 0.1667, 0.4106], ["Ga", 0.0, 0.5, 0.3697], ["Ga", 0.1667, 0.8333, 0.3697], ["Ga", 0.0, 0.0, 0.3697], ["Ga", 0.1667, 0.3333, 0.3697], ["Ga", 0.3333, 0.6667, 0.3697], ["Ga", 0.3333, 0.1667, 0.3697], ["Ga", 0.5, 0.5, 0.3697], ["Ga", 0.6667, 0.8333, 0.3697], ["Ga", 0.5, 0.0, 0.3697], ["Ga", 0.6667, 0.3333, 0.3697], ["Ga", 0.8333, 0.6667, 0.3697], ["Ga", 0.8333, 0.1667, 0.3697], ["N", 0.1667, 0.6667, 0.3563], ["N", 0.3333, 1.0, 0.3563], ["N", 0.1667, 0.1667, 0.3563], ["N", 0.3333, 0.5, 0.3563], ["N", 0.5, 0.8333, 0.3563], ["N", 0.5, 0.3333, 0.3563], ["N", 0.6667, 0.6667, 0.3563], ["N", 0.8333, 1.0, 0.3563], ["N", 0.6667, 0.1667, 0.3563], ["N", 0.8333, 0.5, 0.3563], ["N", 0.0, 0.8333, 0.3563], ["N", 1.0, 0.3333, 0.3563], ["H", 0.3333, 1.0, 0.3349], ["H", 0.1667, 0.1667, 0.3349], ["H", 0.3333, 0.5, 0.3349], ["H", 0.5, 0.8333, 0.3349], ["H", 0.6667, 0.6667, 0.3349], ["H", 0.6667, 0.1667, 0.3349], ["H", 0.8333, 0.5, 0.3349], ["H", 0.0, 0.8333, 0.3349], ["H", 1.0, 0.3333, 0.3349], ["Ga", 0.001, 0.4994, 0.9992], ["Ga", 0.1664, 0.8301, 0.9996], ["Ga", 0.0028, 0.0017, 0.9999], ["Ga", 0.1775, 0.3426, 0.0004], ["Ga", 0.3369, 0.6693, 0.0011], ["Ga", 0.338, 0.1671, 0.9997], ["Ga", 0.5056, 0.5028, 0.0002], ["Ga", 0.6698, 0.8357, 0.9965], ["Ga", 0.5017, 0.9998, 0.0081], ["Ga", 0.6772, 0.3391, 0.001], ["Ga", 0.8359, 0.6655, 0.9992], ["Ga", 0.839, 0.17, 0.9988], ["N", 0.1677, 0.6657, 0.0134], ["N", 0.3334, 0.9988, 0.0138], ["N", 0.1719, 0.1689, 0.0127], ["N", 0.3422, 0.5065, 0.0145], ["N", 0.5052, 0.835, 0.0142], ["N", 0.5048, 0.3334, 0.0129], ["N", 0.6704, 0.6709, 0.013], ["N", 0.8356, 0.0021, 0.0124], ["N", 0.671, 0.1675, 0.0133], ["N", 0.8393, 0.5029, 0.0144], ["N", 0.0034, 0.8356, 0.0131], ["N", 0.0034, 0.3344, 0.0131], ["Ga", 0.1662, 0.6661, 0.0542], ["Ga", 0.3311, 0.9996, 0.0552], ["Ga", 0.1669, 0.1668, 0.0539], ["Ga", 0.3346, 0.5005, 0.0547], ["Ga", 0.5012, 0.8312, 0.0552], ["Ga", 0.5005, 0.3338, 0.0541], ["Ga", 0.6675, 0.6676, 0.0536], ["Ga", 0.8332, 0.9998, 0.0535], ["Ga", 0.6696, 0.1688, 0.0552], ["Ga", 0.835, 0.5015, 0.0546], ["Ga", 0.9998, 0.8333, 0.0539], ["Ga", 0.0006, 0.3338, 0.054], ["N", 0.0, 0.5, 0.0677], ["N", 0.1667, 0.8333, 0.0677], ["N", 0.0, 0.0, 0.0677], ["N", 0.1667, 0.3333, 0.0677], ["N", 0.3333, 0.6667, 0.0677], ["N", 0.3333, 0.1667, 0.0677], ["N", 0.5, 0.5, 0.0677], ["N", 0.6667, 0.8333, 0.0677], ["N", 0.5, 0.0, 0.0677], ["N", 0.6667, 0.3333, 0.0677], ["N", 0.8333, 0.6667, 0.0677], ["N", 0.8333, 0.1667, 0.0677], ["Ga", 0.0, 0.5, 0.1087], ["Ga", 0.1667, 0.8333, 0.1087], ["Ga", 0.0, 0.0, 0.1087], ["Ga", 0.1667, 0.3333, 0.1087], ["Ga", 0.3333, 0.6667, 0.1087], ["Ga", 0.3333, 0.1667, 0.1087], ["Ga", 0.5, 0.5, 0.1087], ["Ga", 0.6667, 0.8333, 0.1087], ["Ga", 0.5, 0.0, 0.1087], ["Ga", 0.6667, 0.3333, 0.1087], ["Ga", 0.8333, 0.6667, 0.1087], ["Ga", 0.8333, 0.1667, 0.1087], ["N", 0.1667, 0.6667, 0.1221], ["N", 0.3333, 1.0, 0.1221], ["N", 0.1667, 0.1667, 0.1221], ["N", 0.3333, 0.5, 0.1221], ["N", 0.5, 0.8333, 0.1221], ["N", 0.5, 0.3333, 0.1221], ["N", 0.6667, 0.6667, 0.1221], ["N", 0.8333, 1.0, 0.1221], ["N", 0.6667, 0.1667, 0.1221], ["N", 0.8333, 0.5, 0.1221], ["N", 0.0, 0.8333, 0.1221], ["N", 1.0, 0.3333, 0.1221], ["Ga", 0.1667, 0.6667, 0.163], ["Ga", 0.3333, 1.0, 0.163], ["Ga", 0.1667, 0.1667, 0.163], ["Ga", 0.3333, 0.5, 0.163], ["Ga", 0.5, 0.8333, 0.163], ["Ga", 0.5, 0.3333, 0.163], ["Ga", 0.6667, 0.6667, 0.163], ["Ga", 0.8333, 1.0, 0.163], ["Ga", 0.6667, 0.1667, 0.163], ["Ga", 0.8333, 0.5, 0.163], ["Ga", 0.0, 0.8333, 0.163], ["Ga", 1.0, 0.3333, 0.163], ["N", 0.0, 0.5, 0.1764], ["N", 0.1667, 0.8333, 0.1764], ["N", 0.0, 0.0, 0.1764], ["N", 0.1667, 0.3333, 0.1764], ["N", 0.3333, 0.6667, 0.1764], ["N", 0.3333, 0.1667, 0.1764], ["N", 0.5, 0.5, 0.1764], ["N", 0.6667, 0.8333, 0.1764], ["N", 0.5, 0.0, 0.1764], ["N", 0.6667, 0.3333, 0.1764], ["N", 0.8333, 0.6667, 0.1764], ["N", 0.8333, 0.1667, 0.1764], ["Ga", 0.0, 0.5, 0.2173], ["Ga", 0.1667, 0.8333, 0.2173], ["Ga", 0.0, 0.0, 0.2173], ["Ga", 0.1667, 0.3333, 0.2173], ["Ga", 0.3333, 0.6667, 0.2173], ["Ga", 0.3333, 0.1667, 0.2173], ["Ga", 0.5, 0.5, 0.2173], ["Ga", 0.6667, 0.8333, 0.2173], ["Ga", 0.5, 0.0, 0.2173], ["Ga", 0.6667, 0.3333, 0.2173], ["Ga", 0.8333, 0.6667, 0.2173], ["Ga", 0.8333, 0.1667, 0.2173], ["N", 0.1667, 0.6667, 0.2307], ["N", 0.3333, 1.0, 0.2307], ["N", 0.1667, 0.1667, 0.2307], ["N", 0.3333, 0.5, 0.2307], ["N", 0.5, 0.8333, 0.2307], ["N", 0.5, 0.3333, 0.2307], ["N", 0.6667, 0.6667, 0.2307], ["N", 0.8333, 1.0, 0.2307], ["N", 0.6667, 0.1667, 0.2307], ["N", 0.8333, 0.5, 0.2307], ["N", 0.0, 0.8333, 0.2307], ["N", 1.0, 0.3333, 0.2307], ["H", 0.3333, 1.0, 0.2521], ["H", 0.1667, 0.1667, 0.2521], ["H", 0.3333, 0.5, 0.2521], ["H", 0.5, 0.8333, 0.2521], ["H", 0.6667, 0.6667, 0.2521], ["H", 0.6667, 0.1667, 0.2521], ["H", 0.8333, 0.5, 0.2521], ["H", 0.0, 0.8333, 0.2521], ["H", 1.0, 0.3333, 0.2521], ["O", 0.1759, 0.8306, 0.961], ["O", 0.1458, 0.2898, 0.8561], ["Ho", 0.0326, 0.034, 0.8736], ["Ho", 0.001, 0.868, 0.6452], ["O", 0.1356, 0.6119, 0.8534], ["N", 0.7087, 0.3896, 0.797], ["Ho", 0.0877, 0.6019, 0.8073], ["Ho", 0.9511, 0.8328, 0.8088], ["Ho", 0.0464, 0.2207, 0.9394], ["Ho", 0.0101, 0.1679, 0.6548], ["Ho", 0.2857, 0.0401, 0.8288], ["O", 0.1627, 0.8289, 0.8187], ["Ho", 0.6218, 0.1966, 0.7048], ["O", 0.3193, 0.8594, 0.7269], ["O", 0.2555, 0.6633, 0.7795], ["N", 0.6604, 0.843, 0.9572], ["O", 0.2022, 0.3709, 0.9631], ["N", 0.8837, 0.5039, 0.8942], ["O", 0.9896, 0.3343, 0.9104], ["Zr", 0.8473, 0.3733, 0.9301], ["O", 0.1714, 0.1785, 0.9095], ["Ho", 0.323, 0.3669, 0.8853], ["O", 0.7447, 0.6714, 0.7367], ["O", 0.4971, 0.6827, 0.7424], ["Ho", 0.4217, 0.1292, 0.6373], ["Ho", 0.8828, 0.8179, 0.7047], ["Ho", 0.6814, 0.3588, 0.873], ["O", 0.2384, 0.8086, 0.9011], ["O", 0.0028, 0.8686, 0.9079], ["N", 0.8944, 0.8025, 0.8545], ["O", 0.8231, 0.674, 0.6256], ["N", 0.4915, 0.4991, 0.629], ["O", 0.5018, 0.0894, 0.8501], ["Ho", 0.6245, 0.1669, 0.8082], ["Ho", 0.4378, 0.7733, 0.7074], ["Ho", 0.1056, 0.165, 0.7259], ["O", 0.9998, 0.4982, 0.9603], ["O", 0.1041, 0.2741, 0.7673], ["N", 0.3211, 0.5571, 0.9011], ["Ho", 0.3147, 0.5033, 0.6531], ["Ho", 0.3567, 0.7262, 0.8741], ["Ho", 0.6612, 0.978, 0.6501], ["O", 0.8367, 0.6584, 0.9617], ["O", 0.4101, 0.072, 0.7886], ["O", 0.0336, 0.3738, 0.8119], ["O", 0.5801, 0.8111, 0.8537], ["O", 0.8054, 0.8782, 0.6678], ["N", 0.2062, 0.906, 0.6272], ["Ho", 0.5933, 0.5022, 0.81], ["Ho", 0.2434, 0.8622, 0.7672], ["O", 0.6425, 0.8153, 0.6227], ["O", 0.8192, 0.3517, 0.6838], ["Ho", 0.4079, 0.2419, 0.7599], ["O", 0.7221, 0.0721, 0.7832], ["O", 0.4689, 0.2903, 0.8967], ["O", 0.6545, 0.6808, 0.9056], ["O", 0.1623, 0.329, 0.6279], ["Ho", 0.7057, 0.8393, 0.7628], ["Ho", 0.1787, 0.6588, 0.9379], ["O", 0.8425, 0.1838, 0.9594], ["Ho", 0.5585, 0.5161, 0.7142], ["N", 0.0429, 0.7547, 0.6823], ["O", 0.6016, 0.9804, 0.6942], ["N", 0.0982, 0.0676, 0.8186], ["Ho", 0.3166, 0.5053, 0.7644], ["Ho", 0.0335, 0.7309, 0.8777], ["Ho", 0.8035, 0.5189, 0.7573], ["O", 0.6368, 0.3144, 0.6252], ["O", 0.8298, 0.0223, 0.8969], ["O", 0.5173, 0.9201, 0.8988], ["O", 0.2235, 0.0523, 0.7415], ["Ho", 0.0246, 0.4664, 0.7024], ["Ho", 0.2368, 0.9668, 0.6999], ["Zr", 0.6464, 0.6666, 0.6489], ["O", 0.3555, 0.152, 0.9607], ["O", 0.3185, 0.6579, 0.6258], ["O", 0.9973, 0.5327, 0.6278], ["Ho", 0.8244, 0.8008, 0.9365], ["O", 0.0077, 0.0078, 0.9601], ["N", 0.4334, 0.1311, 0.6807], ["O", 0.8341, 0.1532, 0.6293], ["O", 0.7005, 0.3421, 0.9629], ["O", 0.8984, 0.9764, 0.7375], ["N", 0.6006, 0.3496, 0.7344], ["O", 0.7166, 0.5809, 0.6792], ["O", 0.0771, 0.3049, 0.6937], ["Ho", 0.1757, 0.7105, 0.6485], ["O", 0.2379, 0.6175, 0.6841], ["O", 0.0183, 0.0395, 0.6221], ["N", 0.3629, 0.3783, 0.7969], ["O", 0.5881, 0.5042, 0.8554], ["O", 0.9416, 0.43, 0.7449], ["Ho", 0.5274, 0.3275, 0.9414], ["O", 0.5081, 0.4912, 0.9613], ["Ho", 0.6839, 0.0351, 0.8676], ["Ho", 0.6829, 0.0206, 0.9323], ["Ho", 0.4206, 0.0541, 0.893], ["Zr", 0.1589, 0.2681, 0.8121], ["O", 0.5031, 0.6399, 0.6806], ["Ho", 0.1689, 0.9934, 0.9369], ["Zr", 0.6879, 0.7134, 0.8646], ["O", 0.0831, 0.0414, 0.6855], ["O", 0.3399, 0.3702, 0.7328], ["O", 0.2262, 0.0193, 0.872], ["O", 0.7885, 0.2506, 0.8496], ["O", 0.348, 0.6923, 0.9629], ["O", 0.007, 0.7059, 0.7758], ["Ho", 0.4778, 0.6385, 0.9376], ["Ho", 0.9103, 0.2679, 0.7742], ["N", 0.722, 0.724, 0.7984], ["Ho", 0.0082, 0.3911, 0.8664], ["Ho", 0.7996, 0.4764, 0.6505], ["N", 0.6591, 0.2098, 0.91], ["O", 0.5128, 0.0044, 0.6246]]}, "structure_after_r2scan": {"lattice_angstrom": [[9.567, 5.524, 0.0], [-9.567, 5.524, 0.0], [0.0, 0.0, 47.797]], "sites_fractional": [["Ga", 0.9983, 0.5035, 0.5892], ["Ga", 0.1733, 0.8441, 0.5901], ["Ga", 0.9977, 0.0028, 0.5853], ["Ga", 0.1643, 0.3341, 0.5895], ["Ga", 0.3308, 0.6664, 0.5878], ["Ga", 0.331, 0.1689, 0.5773], ["Ga", 0.4949, 0.4984, 0.5898], ["Ga", 0.6617, 0.8287, 0.5852], ["Ga", 0.5053, 0.9974, 0.5865], ["Ga", 0.6619, 0.3286, 0.5872], ["Ga", 0.8292, 0.6656, 0.5866], ["Ga", 0.8324, 0.1644, 0.5908], ["N", 0.1645, 0.671, 0.5749], ["N", 0.3393, 0.0039, 0.5728], ["N", 0.1645, 0.1708, 0.5725], ["N", 0.3288, 0.4982, 0.5743], ["N", 0.4953, 0.8298, 0.5727], ["N", 0.4999, 0.3363, 0.5728], ["N", 0.6627, 0.6625, 0.5731], ["N", 0.8291, 0.0, 0.5736], ["N", 0.6702, 0.1664, 0.574], ["N", 0.8297, 0.4979, 0.5744], ["N", 0.0001, 0.8343, 0.5744], ["N", 0.9972, 0.3338, 0.576], ["Ga", 0.1662, 0.667, 0.5339], ["Ga", 0.3339, 0.9975, 0.5318], ["Ga", 0.1642, 0.168, 0.5315], ["Ga", 0.3328, 0.4998, 0.5336], ["Ga", 0.4988, 0.8321, 0.5324], ["Ga", 0.503, 0.3371, 0.5319], ["Ga", 0.666, 0.6658, 0.5328], ["Ga", 0.8319, 0.0006, 0.5329], ["Ga", 0.6682, 0.1667, 0.5333], ["Ga", 0.8336, 0.5, 0.5333], ["Ga", 0.0002, 0.8327, 0.5333], ["Ga", 0.9991, 0.3333, 0.5342], ["N", 0.0, 0.5, 0.5193], ["N", 0.1667, 0.8333, 0.5193], ["N", 0.0, 0.0, 0.5193], ["N", 0.1667, 0.3333, 0.5193], ["N", 0.3333, 0.6667, 0.5193], ["N", 0.3333, 0.1667, 0.5193], ["N", 0.5, 0.5, 0.5193], ["N", 0.6667, 0.8333, 0.5193], ["N", 0.5, 0.0, 0.5193], ["N", 0.6667, 0.3333, 0.5193], ["N", 0.8333, 0.6667, 0.5193], ["N", 0.8333, 0.1667, 0.5193], ["Ga", 0.0, 0.5, 0.4783], ["Ga", 0.1667, 0.8333, 0.4783], ["Ga", 0.0, 0.0, 0.4783], ["Ga", 0.1667, 0.3333, 0.4783], ["Ga", 0.3333, 0.6667, 0.4783], ["Ga", 0.3333, 0.1667, 0.4783], ["Ga", 0.5, 0.5, 0.4783], ["Ga", 0.6667, 0.8333, 0.4783], ["Ga", 0.5, 0.0, 0.4783], ["Ga", 0.6667, 0.3333, 0.4783], ["Ga", 0.8333, 0.6667, 0.4783], ["Ga", 0.8333, 0.1667, 0.4783], ["N", 0.1667, 0.6667, 0.4649], ["N", 0.3333, 1.0, 0.4649], ["N", 0.1667, 0.1667, 0.4649], ["N", 0.3333, 0.5, 0.4649], ["N", 0.5, 0.8333, 0.4649], ["N", 0.5, 0.3333, 0.4649], ["N", 0.6667, 0.6667, 0.4649], ["N", 0.8333, 1.0, 0.4649], ["N", 0.6667, 0.1667, 0.4649], ["N", 0.8333, 0.5, 0.4649], ["N", 0.0, 0.8333, 0.4649], ["N", 1.0, 0.3333, 0.4649], ["Ga", 0.1667, 0.6667, 0.424], ["Ga", 0.3333, 1.0, 0.424], ["Ga", 0.1667, 0.1667, 0.424], ["Ga", 0.3333, 0.5, 0.424], ["Ga", 0.5, 0.8333, 0.424], ["Ga", 0.5, 0.3333, 0.424], ["Ga", 0.6667, 0.6667, 0.424], ["Ga", 0.8333, 1.0, 0.424], ["Ga", 0.6667, 0.1667, 0.424], ["Ga", 0.8333, 0.5, 0.424], ["Ga", 0.0, 0.8333, 0.424], ["Ga", 1.0, 0.3333, 0.424], ["N", 0.0, 0.5, 0.4106], ["N", 0.1667, 0.8333, 0.4106], ["N", 0.0, 0.0, 0.4106], ["N", 0.1667, 0.3333, 0.4106], ["N", 0.3333, 0.6667, 0.4106], ["N", 0.3333, 0.1667, 0.4106], ["N", 0.5, 0.5, 0.4106], ["N", 0.6667, 0.8333, 0.4106], ["N", 0.5, 0.0, 0.4106], ["N", 0.6667, 0.3333, 0.4106], ["N", 0.8333, 0.6667, 0.4106], ["N", 0.8333, 0.1667, 0.4106], ["Ga", 0.0, 0.5, 0.3697], ["Ga", 0.1667, 0.8333, 0.3697], ["Ga", 0.0, 0.0, 0.3697], ["Ga", 0.1667, 0.3333, 0.3697], ["Ga", 0.3333, 0.6667, 0.3697], ["Ga", 0.3333, 0.1667, 0.3697], ["Ga", 0.5, 0.5, 0.3697], ["Ga", 0.6667, 0.8333, 0.3697], ["Ga", 0.5, 0.0, 0.3697], ["Ga", 0.6667, 0.3333, 0.3697], ["Ga", 0.8333, 0.6667, 0.3697], ["Ga", 0.8333, 0.1667, 0.3697], ["N", 0.1667, 0.6667, 0.3563], ["N", 0.3333, 1.0, 0.3563], ["N", 0.1667, 0.1667, 0.3563], ["N", 0.3333, 0.5, 0.3563], ["N", 0.5, 0.8333, 0.3563], ["N", 0.5, 0.3333, 0.3563], ["N", 0.6667, 0.6667, 0.3563], ["N", 0.8333, 1.0, 0.3563], ["N", 0.6667, 0.1667, 0.3563], ["N", 0.8333, 0.5, 0.3563], ["N", 0.0, 0.8333, 0.3563], ["N", 1.0, 0.3333, 0.3563], ["H", 0.3333, 1.0, 0.3349], ["H", 0.1667, 0.1667, 0.3349], ["H", 0.3333, 0.5, 0.3349], ["H", 0.5, 0.8333, 0.3349], ["H", 0.6667, 0.6667, 0.3349], ["H", 0.6667, 0.1667, 0.3349], ["H", 0.8333, 0.5, 0.3349], ["H", 0.0, 0.8333, 0.3349], ["H", 1.0, 0.3333, 0.3349], ["Ga", 0.9987, 0.497, 0.9984], ["Ga", 0.1665, 0.834, 1.0], ["Ga", 0.0021, 0.0023, 0.9994], ["Ga", 0.1779, 0.3426, 0.0], ["Ga", 0.3354, 0.6688, 0.0002], ["Ga", 0.3374, 0.1677, 0.9994], ["Ga", 0.506, 0.5014, 0.9999], ["Ga", 0.6684, 0.8343, 0.9958], ["Ga", 0.5016, 0.0001, 0.0074], ["Ga", 0.6756, 0.3386, 0.0004], ["Ga", 0.8368, 0.6661, 0.9997], ["Ga", 0.8371, 0.1676, 0.9981], ["N", 0.1659, 0.6658, 0.0127], ["N", 0.3343, 0.0004, 0.0139], ["N", 0.1714, 0.169, 0.0127], ["N", 0.3424, 0.5071, 0.0141], ["N", 0.5033, 0.8341, 0.0137], ["N", 0.5044, 0.3327, 0.0131], ["N", 0.6705, 0.6699, 0.013], ["N", 0.8346, 0.0011, 0.0122], ["N", 0.6711, 0.1678, 0.0131], ["N", 0.8387, 0.5015, 0.0142], ["N", 0.0034, 0.8375, 0.0134], ["N", 0.0028, 0.3333, 0.0127], ["Ga", 0.1658, 0.6658, 0.0537], ["Ga", 0.3315, 0.0, 0.0551], ["Ga", 0.1667, 0.1668, 0.0537], ["Ga", 0.3348, 0.5007, 0.0544], ["Ga", 0.501, 0.8311, 0.0547], ["Ga", 0.5005, 0.3337, 0.054], ["Ga", 0.6673, 0.6675, 0.0534], ["Ga", 0.833, 0.9996, 0.0532], ["Ga", 0.6696, 0.1689, 0.0548], ["Ga", 0.8348, 0.5011, 0.0543], ["Ga", 0.9998, 0.8339, 0.054], ["Ga", 0.0004, 0.3336, 0.0535], ["N", 0.0, 0.5, 0.0677], ["N", 0.1667, 0.8333, 0.0677], ["N", 0.0, 0.0, 0.0677], ["N", 0.1667, 0.3333, 0.0677], ["N", 0.3333, 0.6667, 0.0677], ["N", 0.3333, 0.1667, 0.0677], ["N", 0.5, 0.5, 0.0677], ["N", 0.6667, 0.8333, 0.0677], ["N", 0.5, 0.0, 0.0677], ["N", 0.6667, 0.3333, 0.0677], ["N", 0.8333, 0.6667, 0.0677], ["N", 0.8333, 0.1667, 0.0677], ["Ga", 0.0, 0.5, 0.1087], ["Ga", 0.1667, 0.8333, 0.1087], ["Ga", 0.0, 0.0, 0.1087], ["Ga", 0.1667, 0.3333, 0.1087], ["Ga", 0.3333, 0.6667, 0.1087], ["Ga", 0.3333, 0.1667, 0.1087], ["Ga", 0.5, 0.5, 0.1087], ["Ga", 0.6667, 0.8333, 0.1087], ["Ga", 0.5, 0.0, 0.1087], ["Ga", 0.6667, 0.3333, 0.1087], ["Ga", 0.8333, 0.6667, 0.1087], ["Ga", 0.8333, 0.1667, 0.1087], ["N", 0.1667, 0.6667, 0.1221], ["N", 0.3333, 1.0, 0.1221], ["N", 0.1667, 0.1667, 0.1221], ["N", 0.3333, 0.5, 0.1221], ["N", 0.5, 0.8333, 0.1221], ["N", 0.5, 0.3333, 0.1221], ["N", 0.6667, 0.6667, 0.1221], ["N", 0.8333, 1.0, 0.1221], ["N", 0.6667, 0.1667, 0.1221], ["N", 0.8333, 0.5, 0.1221], ["N", 0.0, 0.8333, 0.1221], ["N", 1.0, 0.3333, 0.1221], ["Ga", 0.1667, 0.6667, 0.163], ["Ga", 0.3333, 1.0, 0.163], ["Ga", 0.1667, 0.1667, 0.163], ["Ga", 0.3333, 0.5, 0.163], ["Ga", 0.5, 0.8333, 0.163], ["Ga", 0.5, 0.3333, 0.163], ["Ga", 0.6667, 0.6667, 0.163], ["Ga", 0.8333, 1.0, 0.163], ["Ga", 0.6667, 0.1667, 0.163], ["Ga", 0.8333, 0.5, 0.163], ["Ga", 0.0, 0.8333, 0.163], ["Ga", 1.0, 0.3333, 0.163], ["N", 0.0, 0.5, 0.1764], ["N", 0.1667, 0.8333, 0.1764], ["N", 0.0, 0.0, 0.1764], ["N", 0.1667, 0.3333, 0.1764], ["N", 0.3333, 0.6667, 0.1764], ["N", 0.3333, 0.1667, 0.1764], ["N", 0.5, 0.5, 0.1764], ["N", 0.6667, 0.8333, 0.1764], ["N", 0.5, 0.0, 0.1764], ["N", 0.6667, 0.3333, 0.1764], ["N", 0.8333, 0.6667, 0.1764], ["N", 0.8333, 0.1667, 0.1764], ["Ga", 0.0, 0.5, 0.2173], ["Ga", 0.1667, 0.8333, 0.2173], ["Ga", 0.0, 0.0, 0.2173], ["Ga", 0.1667, 0.3333, 0.2173], ["Ga", 0.3333, 0.6667, 0.2173], ["Ga", 0.3333, 0.1667, 0.2173], ["Ga", 0.5, 0.5, 0.2173], ["Ga", 0.6667, 0.8333, 0.2173], ["Ga", 0.5, 0.0, 0.2173], ["Ga", 0.6667, 0.3333, 0.2173], ["Ga", 0.8333, 0.6667, 0.2173], ["Ga", 0.8333, 0.1667, 0.2173], ["N", 0.1667, 0.6667, 0.2307], ["N", 0.3333, 1.0, 0.2307], ["N", 0.1667, 0.1667, 0.2307], ["N", 0.3333, 0.5, 0.2307], ["N", 0.5, 0.8333, 0.2307], ["N", 0.5, 0.3333, 0.2307], ["N", 0.6667, 0.6667, 0.2307], ["N", 0.8333, 1.0, 0.2307], ["N", 0.6667, 0.1667, 0.2307], ["N", 0.8333, 0.5, 0.2307], ["N", 0.0, 0.8333, 0.2307], ["N", 1.0, 0.3333, 0.2307], ["H", 0.3333, 1.0, 0.2521], ["H", 0.1667, 0.1667, 0.2521], ["H", 0.3333, 0.5, 0.2521], ["H", 0.5, 0.8333, 0.2521], ["H", 0.6667, 0.6667, 0.2521], ["H", 0.6667, 0.1667, 0.2521], ["H", 0.8333, 0.5, 0.2521], ["H", 0.0, 0.8333, 0.2521], ["H", 1.0, 0.3333, 0.2521], ["O", 0.1787, 0.846, 0.9615], ["O", 0.1207, 0.2584, 0.855], ["Ho", 0.0143, 0.0124, 0.8737], ["Ho", 0.0001, 0.8616, 0.6453], ["O", 0.1278, 0.5784, 0.8543], ["N", 0.6651, 0.3559, 0.7974], ["Ho", 0.0847, 0.5872, 0.8085], ["Ho", 0.9295, 0.8025, 0.8105], ["Ho", 0.0454, 0.2257, 0.9392], ["Ho", 0.0052, 0.1579, 0.6553], ["Ho", 0.2606, 0.0035, 0.8297], ["O", 0.1177, 0.788, 0.8281], ["Ho", 0.6111, 0.1834, 0.7052], ["O", 0.3027, 0.8386, 0.7252], ["O", 0.2456, 0.6482, 0.7793], ["N", 0.6562, 0.8364, 0.9567], ["O", 0.2063, 0.3688, 0.9629], ["N", 0.864, 0.486, 0.8928], ["O", 0.9725, 0.3148, 0.9086], ["Zr", 0.838, 0.3629, 0.9288], ["O", 0.1512, 0.1661, 0.9089], ["Ho", 0.3108, 0.3366, 0.8823], ["O", 0.7282, 0.6439, 0.734], ["O", 0.4777, 0.6492, 0.741], ["Ho", 0.4183, 0.1166, 0.6373], ["Ho", 0.8711, 0.7904, 0.703], ["Ho", 0.6644, 0.3328, 0.873], ["O", 0.2268, 0.785, 0.8999], ["O", 0.9997, 0.8569, 0.9078], ["N", 0.8662, 0.7767, 0.8558], ["O", 0.8201, 0.6683, 0.6259], ["N", 0.4867, 0.494, 0.6286], ["O", 0.4769, 0.0455, 0.8501], ["Ho", 0.5982, 0.1399, 0.8085], ["Ho", 0.423, 0.751, 0.7074], ["Ho", 0.085, 0.1365, 0.7266], ["O", 0.997, 0.4903, 0.9594], ["O", 0.0813, 0.2503, 0.7669], ["N", 0.3377, 0.5331, 0.8986], ["Ho", 0.312, 0.4995, 0.6516], ["Ho", 0.3429, 0.6964, 0.8747], ["Ho", 0.657, 0.9685, 0.6512], ["O", 0.853, 0.666, 0.9625], ["O", 0.3805, 0.0364, 0.7891], ["O", 0.0167, 0.3569, 0.8119], ["O", 0.5593, 0.7752, 0.8535], ["O", 0.7989, 0.8661, 0.6676], ["N", 0.2029, 0.893, 0.6285], ["Ho", 0.5673, 0.4755, 0.8117], ["Ho", 0.2259, 0.8412, 0.7647], ["O", 0.6358, 0.8091, 0.623], ["O", 0.8035, 0.3387, 0.684], ["Ho", 0.3943, 0.2214, 0.7607], ["O", 0.7101, 0.0683, 0.7841], ["O", 0.45, 0.2591, 0.8968], ["O", 0.6518, 0.6597, 0.9094], ["O", 0.1543, 0.3222, 0.6286], ["Ho", 0.6927, 0.7912, 0.7591], ["Ho", 0.167, 0.6727, 0.9403], ["O", 0.8378, 0.1748, 0.9588], ["Ho", 0.5394, 0.4885, 0.7132], ["N", 0.033, 0.7415, 0.682], ["O", 0.5842, 0.9601, 0.6944], ["N", 0.081, 0.0378, 0.8178], ["Ho", 0.2958, 0.4772, 0.7638], ["Ho", 0.0226, 0.7133, 0.8757], ["Ho", 0.7769, 0.5022, 0.7604], ["O", 0.6297, 0.3068, 0.6251], ["O", 0.8126, 0.0004, 0.8943], ["O", 0.5097, 0.8992, 0.8985], ["O", 0.2139, 0.0322, 0.7406], ["Ho", 0.0038, 0.4412, 0.7039], ["Ho", 0.23, 0.9567, 0.699], ["Zr", 0.6423, 0.6601, 0.6488], ["O", 0.3511, 0.1529, 0.9607], ["O", 0.3113, 0.6537, 0.6261], ["O", 0.9866, 0.5234, 0.6279], ["Ho", 0.8231, 0.7946, 0.9369], ["O", 0.0065, 0.0109, 0.9597], ["N", 0.428, 0.1213, 0.6803], ["O", 0.8303, 0.143, 0.63], ["O", 0.6963, 0.3415, 0.9624], ["O", 0.8882, 0.9403, 0.7366], ["N", 0.5835, 0.3302, 0.7346], ["O", 0.7054, 0.5663, 0.6788], ["O", 0.0388, 0.2693, 0.6971], ["Ho", 0.1601, 0.6921, 0.6498], ["O", 0.2207, 0.591, 0.6845], ["O", 0.016, 0.0324, 0.6226], ["N", 0.3411, 0.3552, 0.7966], ["O", 0.5649, 0.4731, 0.8571], ["O", 0.9174, 0.4159, 0.7457], ["Ho", 0.5224, 0.3196, 0.9399], ["O", 0.5095, 0.4855, 0.9614], ["Ho", 0.6608, 0.9983, 0.8647], ["Ho", 0.6842, 0.0123, 0.9296], ["Ho", 0.4086, 0.0296, 0.8927], ["Zr", 0.1363, 0.2384, 0.8111], ["O", 0.4949, 0.6295, 0.68], ["Ho", 0.165, 0.0036, 0.9352], ["Zr", 0.6638, 0.6801, 0.8687], ["O", 0.0775, 0.0282, 0.6845], ["O", 0.3212, 0.3429, 0.7332], ["O", 0.2179, 0.0132, 0.873], ["O", 0.7623, 0.2213, 0.8491], ["O", 0.3377, 0.6857, 0.9619], ["O", 0.0003, 0.6878, 0.7784], ["Ho", 0.4677, 0.624, 0.9378], ["Ho", 0.8942, 0.2567, 0.7746], ["N", 0.7133, 0.6754, 0.7927], ["Ho", 0.986, 0.3589, 0.8642], ["Ho", 0.7893, 0.465, 0.6508], ["N", 0.6466, 0.1957, 0.9111], ["O", 0.5153, 0.9995, 0.6251]]}, "definitions": "The barrier for holes is the channel's valence edge less the insulator's, and that for electrons is the insulator's conduction edge less the channel's. By our own rule, the glass's valence edge passes over one filled level for every 20 anions, which in oxides usually puts it 0.2 to 0.7 eV under the highest, and with nitrogen can put it further. Its conduction edge passes over up to as many empty levels that are spread over fewer than ten atoms.", "run_times": ["r²SCAN and HSE06 on the channel's crystal in our DFT code (4 atoms): 11 s on 16 vCPUs (Intel Xeon).", "melt, quench and vibrations of the glass with PET-MAD, 6 runs (99 atoms): 1,332 to 1,578 s each on 4 vCPUs (AMD EPYC).", "r²SCAN relaxation of the glass in our DFT code, 6 runs (99 atoms): 191 to 826 s each on 16 vCPUs (Intel Xeon).", "levels of the glass in our DFT code, once with HSE06 and twice with dielectric-dependent PBE0, 6 runs (99 atoms): 366 to 598 s each on 16 vCPUs (Intel Xeon).", "melt and quench of the insulator on the channel with PET-MAD, 10 runs (282 atoms): 505 to 1,393 s each on 16 vCPUs (AMD EPYC, Intel Xeon).", "r²SCAN relaxation of the stack in our DFT code, 10 runs (372 atoms): 559 to 1,793 s each on 16 vCPUs (Intel Xeon)."]}